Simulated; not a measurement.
{"formula": "Na3PaSn2S6", "space_group": "C2/m", "property": "lattice thermal conductivity", "of": {"temperature_K": 300}, "method": {"name": "the phonons' Boltzmann equation with three-phonon, four-phonon and isotope scattering, and wave-like tunnelling between branches, on forces from r²SCAN", "program": "The DFT code, phono3py 4.13 and FourPhonon 1.3, with our own scripts for the force constants", "known_error": "In our tests near 300 K, some in PBEsol, crystals that were too anharmonic for this method or had imaginary modes came out at 0.3 to 4 times the measured value."}, "notes": ["The crystal is taken as perfectly ordered, and any mixing of its elements on one kind of site, as in a solid solution, would usually lower the conductivity, and greatly if their masses differ widely.", "An element's sites are numbered in the order in which the structure lists them.", "Pa is taken as one isotope, and the defects that radioactive decay leaves in a real crystal, which lower its conductivity, are left out.", "Wavevectors q are in the reciprocal axes of the conventional cell. After ≡ comes the shortest equivalent one.", "The vibrations are calculated without spin–orbit coupling, which can shift them with such heavy atoms.", "The remaining notes are on the crystal's structure and ground state.", "Few compounds of Pa have been made, so a missing competing phase is likelier than usual.", "The gap in r²SCAN is typically 20 to 30% too narrow, by our tests.", "With spin–orbit coupling a gap in r²SCAN is usually too narrow, so it needn't be nearer the real one than the gap without."], "caution": "Some of these results are doubtful; see the notes after them.", "values": {"conductivity_W_per_m_K": null}, "structure": {"cell": {"a": 7.142, "b": 12.379, "c": 6.895, "beta": 110.37}, "sites": [["Na", "2a", 0, 0, 0], ["Na", "4g", 0, 0.3268, 0], ["Pa", "2d", 0, 0.5, 0.5], ["Sn", "4h", 0, 0.1651, 0.5], ["S", "4i", 0.2662, 0, 0.7273], ["S", "8j", 0.2324, 0.3452, 0.7313]], "relaxed_in": "r²SCAN", "starting_structure": "a calculated one from the Alexandria database"}, "ground_state": {"method": "r²SCAN", "program": "dft", "energy_above_hull_meV_per_atom": 19, "magnetic_order": "none"}, "notes_on_the_results": {"notes": ["The conductivity isn't settled, since at 300 K the calculated widths of its phonons are on average 12.6% of their frequencies, and we trust this perturbation theory only up to 8%. Without four-phonon scattering, whose calculated rates are unsure once they are so high, the mean width would be 7.6%. The fitted force constants give no imaginary phonon.", "The solution itself came to 0.77 W/(m K), as a mean over directions. That and the figures below may be far off, and count as no values. In our tests, crystals that were too anharmonic mostly came out at 0.4 to 0.9 times their measured conductivities, but CuI at 4 times. The force constants were fitted to the forces in 118 randomly displaced supercells, with Born charges found by perturbation theory with r²SCAN.", "By direction, the solution came to 0.94 W/(m K) along a, 0.80 along b and 0.64 along c, and its principal values are 0.58, 0.80 and 0.94. The lowest lies 5° from the normal to a and b.", "The heat capacity is 1.65 MJ/(m³ K). In displacements as large as classical thermal motion's, the cubic forces are 21% of the harmonic ones. The strongest bonds set that figure, which says little of a loosely held atom. Over all the modes, most of which carry little heat, the phonons' widths are on average 12.6% of their frequencies, and would be 7.6% without four-phonon scattering. Four-phonon collisions make 24% of the scattering of those that carry the heat.", "Half of the heat is carried by phonons below 39 cm⁻¹, and nine tenths below 187, in a spectrum that reaches 322. Half is carried by free paths of over 3.7 nm, in modes that hold 1.1% of the heat capacity. Half is carried by phonons that are faster than 1.9 km/s, and half by those that live longer than 2.1 ps. These medians follow whichever modes still carry the heat, so more scattering can raise them.", "By frequency, in steps of 50 cm⁻¹ from zero, the shares of the heat are 59, 17, 8, 7, 3 and 6%. By branch, counted from the lowest at each wavevector, the first 6 carry 19, 23, 20, 1, 2 and 2%, and the other 30 together 33%.", "These are the 8 modes with the largest shares of the heat on this mesh of 810 wavevectors, each with its number of equivalent wavevectors, its frequency, speed and lifetime, and their joint share: branch 3 at q = (0, 0, 1/9), ×2, 20 cm⁻¹, 3.4 km/s, 25 ps, 4.6%; branch 1 at q = (1/9, 0, −1/9), ×2, 14 cm⁻¹, 2.2 km/s, 33 ps, 2.7%; branch 2 at q = (1/9, 0, −1/9), ×2, 14 cm⁻¹, 2.1 km/s, 31 ps, 2.3%; branch 1 at q = (0, 1/5, 1/9), ×4, 17 cm⁻¹, 2.2 km/s, 16 ps, 2.2%; branch 3 at q = (1/9, 0, 0), ×2, 24 cm⁻¹, 4.4 km/s, 7.1 ps, 2.1%; branch 3 at q = (1/9, 1/5, −1/9), ×4, 35 cm⁻¹, 4.1 km/s, 4.4 ps, 2.1%; branch 3 at q = (0, 1/5, 0), ×2, 24 cm⁻¹, 4.5 km/s, 4.7 ps, 1.5%; branch 3 at q = (0, 1/5, 1/9), ×4, 30 cm⁻¹, 3.8 km/s, 3.6 ps, 1.5%. The modes nearest Γ also stand for the longer waves that the mesh misses, so their shares, and those of the lowest frequencies, depend on the mesh. The four-phonon rates are sampled at random, so the lifetime and share of a mode that is scattered mostly that way can be far off.", "It would be 23% higher without four-phonon scattering, the same with one isotope of each element, and the same by relaxation times, which treat every collision as resisting the flow. Tunnelling between modes gives 48% of it, or 0.37 W/(m K), which is left out of the shares of the heat above. Our own correction for the longest sound waves, which phono3py's mesh samples poorly, gives 7% of the conductivity. In grains of 100 nm, whose walls scatter every phonon, it is 0.72 W/(m K), or 94% as much. That includes 0.37 W/(m K) of tunnelling, which was calculated again with the walls' scattering added to the modes' widths. Of the heat in those grains, tunnelling aside, half is carried below 45 cm⁻¹ and nine tenths below 200, and the lowest three branches carry 58%. With tunnelling, the conductivity within such a grain is 0.88 W/(m K) along a, 0.77 along b and 0.57 along c. Tunnelling isn't calculated again for the mean values without four-phonon scattering and with one isotope of each element, but is held at 0.37 W/(m K).", "By the fitted force constants, the lowest optical mode at Γ is 57 cm⁻¹, with 82% of its kinetic energy on S (51% on S2 and 31% on S1); and the lowest mode of the waves that double the cell, at the zone-boundary point q = (1, 0, 0) ≡ (0, 1, 0), is 25 cm⁻¹, moving the atoms mostly along a, with 86% of its kinetic energy on Sn and 12% on S. Under 40 cm⁻¹ the fit can be off by tens of cm⁻¹, and can hide a weak instability. A mode can be low because its atoms are heavy, so these shares needn't show which atom is held most loosely.", "At 300 K its phonons are strongly damped. Heat then also shifts their frequencies, which is left out, and can change the value by a third or more.", "A separate calculation of its harmonic spectrum, by frozen waves, found no imaginary mode at its own wavevectors."]}, "run_times": {"this_property": ["Drawing of randomly displaced supercells: 1 s on 4 vCPUs (AMD EPYC).", "r²SCAN single point, 116 runs: from 5 s (36 atoms, 9 k-points) to 67 s (60 atoms, 12 k-points) on 16 vCPUs, summing to 29 min.", "r²SCAN single point, 6 runs (36 atoms): from 11 s (6 k-points) to 13 s (2×2×2 k-mesh) on 4 vCPUs (AMD EPYC), summing to 74 s.", "r²SCAN DFPT permittivity and Born charges with their ground state (12 atoms, 100 k-points, 144-point k-mesh for the field's response in a reduced basis, 640-point k-mesh for the sum of the electric susceptibility): 3.7 min on 16 vCPUs (Intel Xeon).", "phono3py and FourPhonon, phonon Boltzmann transport with three-phonon scattering and randomly sampled four-phonon processes, after a fit of force constants to given forces (12 atoms, 810 three-phonon q-points): 6.2 min on 16 vCPUs (AMD EPYC).", "Together these used 10 vCPU-hours."]}}